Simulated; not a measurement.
{"formula": "Li4DyTm3S8", "space_group": "R-3m", "property": "band gap", "method": {"name": "HSE06, without phonons or spin–orbit coupling", "program": "our DFT code", "known_error": "In our tests on six semiconductors with 4f electrons in the core, HSE06's gap was narrower than the measured one, mostly an edge of absorption, by 0.35 eV on average and by up to 0.6."}, "notes": ["Whether the gap is direct is left open, since the calculated cell is nearly 4 copies of a smaller one, whose bands it folds together.", "Real 4f levels can lie within the gap, and absorb light below it.", "The remaining notes are on the crystal's structure and ground state.", "Dy and Tm are calculated as trivalent, with their 4f electrons held in the core, so those moments and levels are left out. Their PAW files are pslibrary's, regenerated with an added f projector that was set by agreement with VASP.", "Tm's empty 4f level may really lie below the conduction band, and narrow the gap."], "structure": {"cell": {"a": 7.72, "c": 18.462}, "sites": [["Li", "3a", 0, 0, 0], ["Li", "9e", 0.5, 0, 0], ["Dy", "3b", 0, 0, 0.5], ["Tm", "9d", 0.5, 0, 0.5], ["S", "6c", 0, 0, 0.2488], ["S", "18h", 0.1651, 0.8349, 0.0841]], "relaxed_in": "r²SCAN", "starting_structure": "a calculated one from the Alexandria database"}, "values": {"band_gap_eV": 2.92, "gap_type": null, "least_direct_gap_eV": null}, "ground_state": {"method": "r²SCAN", "program": "our DFT code", "energy_above_hull_meV_per_atom": 1, "band_gap_eV": 2.41, "magnetic_order_without_4f_moments": "none"}, "run_times": {"this_property": ["Our DFT code, HSE06 single point with band energies (16 atoms, 3×3×3 k-mesh, bands at 3 k-points): 1.9 min on 16 vCPUs (Intel Xeon)."]}}